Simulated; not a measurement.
{"formula": "BaLa2Te3", "space_group": "P-3m1", "property": "optical response and colour of a metal", "method": {"name": "r²SCAN+rVV10", "program": "dft", "known_error": "In our tests on 21 metals, its reflectance near 633 nm missed the measured one by 4 percentage points in the median, but by 19 to 28 in copper, TiN and AuAl₂, and in an earlier test by 38 in VN."}, "notes": ["The spectrum is that of independent particles, without local fields or spin–orbit coupling. The free electrons' damping isn't calculated, but taken as 0.1 eV. The transitions between bands are smeared by 0.1 eV, and their lifetimes, which would smooth peaks and dips, are left out.", "A reflectance is a flat surface's at normal incidence, and the colour is that of its mirror reflection in daylight. They and ε are means over polarisations. The film is free-standing and has that mean ε, and the sunlight is AM1.5G. The sphere is far smaller than the wavelength, and a value for a range is a mean over photon energy. The dip is the lowest clear local minimum from 390 to 750 nm, and its place is only rough.", "r²SCAN+rVV10 misplaces the f levels of La, so the transitions from or to them are unreliable.", "The lowest plasmon is taken as the first energy at which ε₁ rises through zero with an ε₂ under 2, or under 5 if that zero is sharp. The strongest peak of energy loss can lie far higher."], "structure": {"cell": {"a": 4.669, "c": 11.56}, "sites": [["Ba", "1a", 0, 0, 0], ["La", "2d", "1/3", "2/3", 0.3479], ["Te", "1b", 0, 0, 0.5], ["Te", "2d", "1/3", "2/3", 0.8153]], "relaxed_in": "r²SCAN+rVV10", "starting_structure": "a calculated one from the Open Quantum Materials Database"}, "values": {"unscreened_plasma_energy_of_free_electrons_eV": 2.81, "least_unscreened_plasma_energy_over_polarisations_eV": 2.03, "polarisation_of_plasmon_and_onset": "across c", "lowest_plasmon_eV": 1.49, "interband_onset_eV": null, "width_of_clear_window_above_plasmon_eV": 0.0, "reflectance_percent": {"450 nm": 16, "550 nm": 13, "633 nm": 17, "650 nm": 18}, "permittivity_at_633_nm": {"ε1": 1.9, "ε2": 3.3}, "dip_in_reflectance": {"wavelength_nm": 520, "reflectance_percent": 12}, "interband_ε2": {"0.5 eV": 11, "0.75 eV": 25, "1 eV": 6.0, "1.25 eV": 2.9, "1.5 eV": 2.1, "2 eV": 3.1, "3 eV": 1.8, "5 eV": 8.7}, "colour_CIELAB": {"L*": 44, "a*": 10, "b*": -6, "C*": 11}, "sunlight_absorbed_by_an_opaque_piece_percent": 63, "daylight_through_a_10_nm_film_percent": 77, "width_of_hyperbolic_range_eV": 0.19, "absorption_of_a_small_sphere_in_water_um2_per_um3": {"400 to 700 nm": 11, "700 to 1350 nm": 23}, "mean_interband_ε2_from_800_to_2500_nm": 11}, "ground_state": {"method": "r²SCAN+rVV10", "program": "dft", "energy_above_hull_meV_per_atom": 15, "magnetic_order": "none"}, "notes_on_the_results": {"notes": ["The free electrons' plasma energy is 2.81 eV (3.1 across c and 2.0 along c). The plasmon is given for light polarised across c, where the crystal conducts best. With the transitions between bands, the lowest plasmon lies at 1.49 eV, where that polarisation's ε₁ rises through zero and ε₂, with the free electrons' part, is 2.1. With such a loss a zero counts only if its width is under a fifth of its energy, and this one's width is 0.28 eV, which depends on the assumed damping. By axis, the lowest plasmons are: 1.49 eV across c and 1.60 eV (a zero at 0.34 eV is too damped) along c.", "Up to 8 eV, the mean ε₂ of the transitions between bands has local peaks of 35 at 0.7 eV, 3.4 at 1.9 eV and 8.7 at 4.9 eV. For light polarised across c, the ε₂ of the transitions between bands is already over 1 at 0.3 eV, the lowest energy that is looked at, so no onset is given. It is over 1 at the plasmon, so no clear window, in which it would stay under 1, opens there.", "At 633 nm, depending on the polarisation, it reflects 16% across c and 20% along c, a contrast of 4 points.", "Between 0.5 and 5 eV, a small sphere of it in water absorbs with its most prominent peak at 1.29 eV, where its cross-section for each volume is 46 μm² per μm³ and ε is −3.1 + 2.3i for the polarisation that absorbs most. The sphere's plasmon needs ε₁ near −3.5 and a small ε₂.", "From 0.38 eV to 0.57 eV the crystal is hyperbolic: ε₁ is negative for one polarisation and positive for another, and in both larger in size than ε₂. The loss matters least at 0.45 eV, where ε is −72 + 21i across c and 30 + 10i along c. Its lower end is set by the positive ε₁, and just beyond it ε is 9.2 + 10i along c. Its upper end is set by the positive ε₁, and just beyond it ε is 53 + 55i along c."]}, "run_times": {"this_property": ["r²SCAN+rVV10 single point with independent-particle optics (6 atoms, 243 k-points, 128 bands, k·p interpolation between the k-points): 70 s on 4 vCPUs (AMD EPYC)."]}}